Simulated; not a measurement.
{"reaction": "LaCp2Br → LaCp2 + Br", "what": "Loss of Br from bromobis(cyclopentadienyl)lanthanum as a radical, in the gas", "ligands": {"Cp": "cyclopentadienyl"}, "about": "Each species is calculated as one uncharged molecule in vacuum, in its lowest form found, whatever its form in a real solid, liquid or vapour. Molecules are chosen to fill series, and some have never been made.", "series": ["Loss of Br from MCp2Br as a radical, in the gas", "Loss of X from LaCp2X as a radical, in the gas", "Loss of Br from LaBrZ2 as a radical, in the gas"], "method": {"program": "The DFT code, in Gaussian basis sets, with all electrons and scalar relativity (X2C).", "structures": "Shapes, conformers and spins were searched with the learned potential OrbMol-v2. The lowest few of each spin were then relaxed in PBE0-D3(BJ), which also gave the harmonic vibrations. That used x2c-TZVPPall on C and H, and the energies' basis on other atoms.", "energies": "Single points on those structures, each with a search for lower electronic states, in x2c-TZVPPall (quadruple zeta from K on) with added diffuse functions, and with no counterpoise correction. Open shells are unrestricted, and so is a singlet where that lowers it. Each species has the spin that is lowest in ωB97M-V, which is the main method. ωB97M(2) is a double hybrid. Its second-order term can fail badly for a partly filled d shell, above all in the first row.", "CCSD(T)": "On restricted Hartree–Fock orbitals, in x2c-TZVPPall, plus MP2's change on going to x2c-QZVPPall with added diffuse functions. Hf to Hg instead have cc-pwCVTZ-PP and cc-pwCVQZ-PP, with core potentials. The valence is correlated, with any shells just under it, and the rest is frozen. It isn't extrapolated to a complete basis.", "thermal_terms": "An ideal gas at 1 bar, of rigid rotors with PBE0-D3(BJ)'s unscaled harmonic vibrations. The entropy of modes under about 100 cm⁻¹ is damped by Grimme's formula. Only one conformer counts, so entropies and free energies of floppy molecules are rough. All the methods share these terms, and the spin–orbit shift.", "charges_and_bond_orders": "Intrinsic charges and spin populations come from the DFT code's own form of intrinsic atomic orbitals, and bond orders are Wiberg–Mayer indices in similar orbitals.", "spin_orbit_coupling": "Its shift is that of self-consistent two-component PBE0, in a triple-zeta basis with spin–orbit core potentials on heavy atoms. A light degenerate radical has its first-order lowering instead, and a free F, Cl or Br atom has its hydride's shift plus that lowering (an atom's from the DFT code's built-in PBE atom)."}, "check_against_measurements": "This reaction counts as unchecked, as the check had too few cases like it. On 30 measured transition metals' bond enthalpies (nearly all to F, Cl or methyl, and none of them to Zr or Hf), ωB97M-V is off by a mean of 18 kJ/mol (4.8%), and passes the marks that were set beforehand.", "check_of_the_search": "Of 139 random reactions that were searched again, with 2.5 times the effort and other random starts, 0 of 263 species and 2 of 32 saddles came out over 4 kJ/mol lower. The largest fall in a barrier was 41 kJ/mol (13%). The reaction enthalpies moved by a mean of 0.1 kJ/mol (0.04%). That leaves out 1 whose repeat hadn't ended.", "doubts": ["Some of these results are doubtful; see the notes after them."], "products_less_reactants": {"enthalpy_at_298_K_kJ_per_mol": {"ωB97M-V": 467.1, "PBE0-D3(BJ)": 457.2, "r²SCAN-D4": 459.3, "ωB97M(2)": 465.1, "CCSD(T)": 471.1}, "its_parts_kJ_per_mol": {"ωB97M-V electronic energy": 485.7, "spin–orbit shift": -15.7, "PBE0-D3(BJ) zero-point energy": -3.1, "heating to 298 K": 0.2}, "ωB97M-V_Gibbs_energy_at_1_bar_kJ_per_mol": {"298 K": 428, "500 K": 399, "700 K": 370}, "D3(BJ)_dispersion's_part_of_PBE0's_value_kJ_per_mol": 8.8}, "the_broken_bond_in_PBE0-D3(BJ)": {"ligand": "Br", "distances_Å": {"La–Br": 2.802}, "bond_order": 0.91, "relaxed_force_constant_N_per_m": 116, "ligand's_intrinsic_charge_e": -0.45, "ligand's_Bader_charge_e": -0.74, "electronic_energy_to_part_the_unrelaxed_fragments_kJ_per_mol": 477, "their_relaxation_afterwards_kJ_per_mol": {"the rest": -2, "the ligand": 0}}, "ceilings_on_the_rate": {"method": "A rough ceiling, as no path was searched: the equilibrium constant, times the rate at which the two products would rejoin if every collision of hard spheres 5 Å across did so, and at most kT/h. A barrier to rejoining, a change of spin or the need to line up makes the real rate lower, perhaps by powers of ten. It's the forward rate alone, in the high-pressure limit, so a small molecule at a reactor's pressure can be far slower, and a surface far faster. The rates aren't checked against measurements, and an error of 10 kJ/mol changes one 8-fold at 300 °C. The methods share their entropies, whose error can be tenfold too, and isn't in the spread.", "200 °C": {"log10_of_the_rate_per_s": {"ωB97M-V": -34.8, "PBE0-D3(BJ)": -33.7, "r²SCAN-D4": -33.9, "ωB97M(2)": -34.6, "CCSD(T)": -35.2}, "spread_across_methods_in_powers_of_ten": 1.5, "in_ωB97M-V": {"set_by": "the products' parting", "ΔH_kJ_per_mol": 467, "log10_of_the_prefactor_of_exp(−ΔH/RT)_per_s": 16.7}}, "300 °C": {"log10_of_the_rate_per_s": {"ωB97M-V": -25.8, "PBE0-D3(BJ)": -24.9, "r²SCAN-D4": -25.1, "ωB97M(2)": -25.6, "CCSD(T)": -26.1}, "spread_across_methods_in_powers_of_ten": 1.3, "in_ωB97M-V": {"set_by": "the products' parting", "ΔH_kJ_per_mol": 467, "log10_of_the_prefactor_of_exp(−ΔH/RT)_per_s": 16.7}}, "400 °C": {"log10_of_the_rate_per_s": {"ωB97M-V": -19.4, "PBE0-D3(BJ)": -18.6, "r²SCAN-D4": -18.8, "ωB97M(2)": -19.3, "CCSD(T)": -19.7}, "spread_across_methods_in_powers_of_ten": 1.1, "in_ωB97M-V": {"set_by": "the products' parting", "ΔH_kJ_per_mol": 466, "log10_of_the_prefactor_of_exp(−ΔH/RT)_per_s": 16.8}}}, "species": [{"species": "LaCp2Br", "name": "bromobis(cyclopentadienyl)lanthanum", "formula": "C10H10BrLa", "spin": "singlet", "starts_relaxed": {"by the learned potential": 32, "by DFT, until clearly higher": 2}, "in_PBE0-D3(BJ)": {"bonds_to_the_centre": [{"ligand": "Cp", "count": 2, "binds": "by 5 of its 5 possible donor atoms", "distances_Å": {"La–C": [2.778, 2.782, 2.784, 2.784, 2.79]}, "sum_of_those_bonds'_orders": 1.12, "ligand's_intrinsic_charge_e": -0.34}, {"ligand": "Br", "count": 1, "distances_Å": {"La–Br": 2.802}, "bond_order": 0.91, "relaxed_force_constant_N_per_m": 116, "ligand's_intrinsic_charge_e": -0.45}], "angles_degrees": {"Br–La–Cp": [116], "Cp–La–Cp": [128]}, "centre's_charge_e": {"intrinsic": 1.14, "Bader": 1.92}, "dipole_moment_D": 3.67, "highest_filled_level_eV": -6.78, "orbital_gap_eV": 5.02, "zero_point_energy_kJ_per_mol": 439.7, "entropy_at_298_K_J_per_mol_K": 484, "strongest_harmonic_infrared_bands_[cm⁻¹,km/mol]": [[190, 30], [272, 69], [793, 342], [799, 83], [1039, 66]], "atoms_Å": "La 0.000 0.000 0.000; C -1.170 2.121 -1.384; C -1.181 2.520 -0.036; C 0.154 2.750 0.366; C 0.989 2.496 -0.738; C 0.172 2.099 -1.817; H -2.036 1.866 -1.977; H -2.062 2.643 0.580; H 0.476 3.093 1.340; H 2.064 2.598 -0.759; H 0.512 1.855 -2.815; C 1.941 -1.970 0.319; C 1.232 -1.978 1.532; C 1.510 -0.768 2.205; C 2.402 -0.019 1.411; C 2.662 -0.756 0.240; H 1.940 -2.760 -0.418; H 0.582 -2.767 1.880; H 1.135 -0.482 3.178; H 2.818 0.946 1.660; H 3.326 -0.461 -0.561; Br -2.204 -1.646 -0.536"}}, {"species": "LaCp2", "name": "bis(cyclopentadienyl)lanthanum", "formula": "C10H10La", "spin": "doublet", "⟨S²⟩_in_ωB97M-V": 0.751, "starts_relaxed": {"by the learned potential": 32, "by DFT, until clearly higher": 2}, "in_PBE0-D3(BJ)": {"bonds_to_the_centre": [{"ligand": "Cp", "count": 1, "binds": "by 5 of its 5 possible donor atoms", "distances_Å": {"La–C": [2.745, 2.759, 2.76, 2.773, 2.783]}, "sum_of_those_bonds'_orders": 1.26, "ligand's_intrinsic_charge_e": -0.35}, {"ligand": "Cp", "count": 1, "binds": "by 5 of its 5 possible donor atoms", "distances_Å": {"La–C": [2.728, 2.752, 2.758, 2.793, 2.802]}, "sum_of_those_bonds'_orders": 1.25, "ligand's_intrinsic_charge_e": -0.35}], "angles_degrees": {"Cp–La–Cp": [129]}, "centre's_charge_e": {"intrinsic": 0.71, "Bader": 1.33}, "centre's_intrinsic_spin_population": 0.95, "dipole_moment_D": 2.79, "highest_filled_level_eV": -3.16, "orbital_gap_eV": 1.9, "zero_point_energy_kJ_per_mol": 436.6, "entropy_at_298_K_J_per_mol_K": 441, "strongest_harmonic_infrared_bands_[cm⁻¹,km/mol]": [[261, 32], [764, 126], [778, 149], [796, 33], [1033, 91]], "atoms_Å": "La 0.000 0.000 0.000; C 1.328 -2.401 0.289; C 1.629 -1.962 -1.016; C 0.455 -2.049 -1.793; C -0.576 -2.543 -0.972; C -0.040 -2.754 0.316; H 2.026 -2.481 1.109; H 2.596 -1.629 -1.365; H 0.362 -1.790 -2.837; H -1.592 -2.738 -1.283; H -0.574 -3.156 1.167; C 0.038 2.046 -1.839; C -0.129 2.722 -0.611; C 1.061 2.590 0.130; C 1.968 1.827 -0.629; C 1.338 1.495 -1.848; H -0.683 1.994 -2.641; H -1.011 3.268 -0.305; H 1.253 3.006 1.110; H 2.974 1.563 -0.339; H 1.782 0.935 -2.658"}}, {"species": "Br", "name": "bromine atom", "formula": "Br", "smiles": "[Br]", "spin": "doublet", "⟨S²⟩_in_ωB97M-V": 0.752}], "notes_on_the_results": {"doubts": ["CCSD(T) is unsure for LaCp2, whose T1 diagnostic is 0.070."]}, "run_times": ["search over shapes, conformers and spins, with the learned potential OrbMol-v2, 2 runs (21 to 22 atoms): 97 to 135 s each on 4 vCPUs (AMD EPYC).", "PBE0-D3(BJ) relaxations and vibrations, in the DFT code, 2 runs (21 to 22 atoms): 525 to 583 s each on 16 vCPUs (AMD EPYC).", "single points in four functionals, with PBE0's charges and bond orders, in the DFT code, 2 runs (21 to 22 atoms): 224 to 377 s each on 16 vCPUs (AMD EPYC).", "PBE0-D3(BJ) relaxations and vibrations, in the DFT code (1 atoms): 7 s on 4 vCPUs (Intel Xeon).", "single points in four functionals, with PBE0's charges and bond orders, in the DFT code (1 atoms): 12 s on 4 vCPUs (Intel Xeon).", "PBE0 single points without and with spin–orbit coupling, in the DFT code, 2 runs (21 to 22 atoms): 42 to 123 s each on 8 vCPUs (AMD EPYC).", "CCSD(T) in a triple-zeta basis, and MP2 in a quadruple-zeta one, in the DFT code (22 atoms): 53 s on one H200.", "CCSD(T) in a triple-zeta basis, and MP2 in a quadruple-zeta one, in the DFT code (21 atoms): 235 s on one H100.", "PBE0 single points without and with spin–orbit coupling, in the DFT code (2 atoms): 3 s on 4 vCPUs (AMD EPYC).", "CCSD(T) in a triple-zeta basis, and MP2 in a quadruple-zeta one, in the DFT code (1 atoms): 4 s on 4 vCPUs (AMD EPYC).", "PBE0-D3(BJ) single points of the two unrelaxed fragments, in the DFT code (21 atoms): 81 s on 8 vCPUs (AMD EPYC)."]}